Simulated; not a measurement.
{"formula": "BaMnSn2F8", "space_group": "P-1", "property": "lattice thermal conductivity", "of": {"temperature_K": 300}, "method": {"name": "harmonic phonons by finite displacements in r²SCAN+U+rVV10", "program": "Our DFT code for the forces and phonopy 4.13 for the interpolation, with our own scripts for the force constants and sums", "known_error": "In our tests of r²SCAN, 11 of 136 crystals with a measured structure had an imaginary mode, and in 7 crystals whose lowest mode was at 20i to 73i cm⁻¹, VASP's lay within 9 cm⁻¹ of it."}, "notes": ["Wavevectors q are in the reciprocal axes of the conventional cell.", "The values leave out spin–orbit coupling.", "The remaining notes are on the crystal's structure and ground state.", "In our tests on five chlorides and bromides, the gap in r²SCAN with a U was up to 1.5 eV too narrow. We have tested no fluoride, whose gap may be several eV too narrow.", "r²SCAN+U+rVV10 can choose the wrong magnetic order, or give one to a crystal that really has none."], "caution": "The crystal's structure or ground state is in some doubt; see the notes after the results.", "values": {"conductivity_W_per_m_K": null}, "structure": {"cell": {"a": 4.481, "b": 5.955, "c": 7.242, "alpha": 91.13, "beta": 105.02, "gamma": 87.89}, "sites": [["Ba", "1a", 0, 0, 0], ["Mn", "1b", 0, 0, 0.5], ["Sn", "2i", 0.388, 0.4416, 0.7176], ["F", "2i", 0.0446, 0.7141, 0.2899], ["F", "2i", -0.0284, 0.7516, 0.6881], ["F", "2i", 0.4418, 0.0695, 0.6757], ["F", "2i", 0.5085, 0.7145, 0.0038]], "relaxed_in": "r²SCAN+U+rVV10 (U = 1.7 eV on Mn)", "starting_structure": "a calculated one from the Alexandria database"}, "ground_state": {"method": "r²SCAN+U+rVV10", "program": "our DFT code", "energy_above_hull_meV_per_atom": 76, "magnetic_order": "antiferromagnetic"}, "notes_on_the_results": {"notes": ["No conductivity was calculated, since the Boltzmann equation needs every phonon to be real.", "There are imaginary modes at 4 of the 8 wavevectors that were calculated. The lowest calculated mode is 39i cm⁻¹ at q = (0, 1/2, 0). It has 42% of its kinetic energy on Ba, 22% on F, 20% on Sn and 15% on Mn. So the crystal would distort at 0 K, unless zero-point motion prevents it. Heat can make such a structure stable, which harmonic phonons can't show.", "The remaining notes are on the crystal's structure and ground state.", "The crystal's relaxation moved far from the starting structure."]}, "run_times": {"this_property": ["Our DFT code, r²SCAN+U+rVV10 single point, 178 runs (spin-polarised): from 7 s (24 atoms, 24 k-points) to 61 s (48 atoms, 12 k-points) on 16 vCPUs, summing to 74 min.", "Our DFT code, PBEsol+U single point (24 atoms, 36 k-points, spin-polarised): 14 s on 16 vCPUs (Intel Xeon).", "Our DFT code, PBEsol+U relaxation, 2 runs (24 atoms, spin-polarised): 23 s (36 k-points, 10 steps) and 49 s (120 k-points, 2 steps) on 16 vCPUs.", "Our DFT code, PBEsol+U single point with band energies, 2 runs (24 atoms, 120 k-points, spin-polarised): 42 s (bands at 28 k-points) and 53 s (bands at 125 k-points) on 16 vCPUs (Intel Xeon).", "Our DFT code, PBEsol+U DFPT permittivity and Born charges with their ground state (24 atoms, 3×3×3 k-mesh, further k-points of its own for the field's response, spin-polarised): 85 s on 16 vCPUs (Intel Xeon).", "phonopy, phonon spectrum and thermal properties from given force constants (12 atoms): 5 s on 4 vCPUs (AMD EPYC).", "phonopy, phonon density of states from given force constants (12 atoms): 3 s on 4 vCPUs (AMD EPYC).", "Together these used 21 vCPU-hours."]}}